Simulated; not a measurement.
{"material": "amorphous Hf₆₆Sr₃₄ oxynitride with 14% N", "family": "amorphous high-κ oxides", "design": {"base": "Hf", "second": "Sr", "second_percent": 34, "third": null, "third_percent": 0, "fourth": null, "fourth_percent": 0, "nitrogen": 14}, "nominal_atomic_percent": {"Hf": 25.87, "N": 8.51, "O": 52.29, "Sr": 13.33}, "method": "One cell of this glass, which learned potentials quenched from the melt and DFT then relaxed. One cell's values scatter about the glass's. Springs kept the hot anions from pairing. So fast a quench leaves more disorder than a real glass has, and the composition may really crystallise or unmix. VASP then calculated the cells in r²SCAN+rVV10 at one k-point, without spin. A cell counts as relaxed if no force is over 0.15 eV/Å. A learned potential proposes how the ions follow a strain or a field, and directions in which it slides are pinned. That can leave one cell's modulus a fifth too high. The moduli are Voigt's averages, an upper bound. Neighbours are counted within 1.32 times the cation's usual distance to its three nearest anions, and their means are over the cations. The mean bond length averages each kind of bond's median. The formation energy is from the elements' crystals and molecules, whose runs had their own cutoff and k-meshes, with no correction. The electrons' responses are plain r²SCAN's. The spectrum is of independent electrons on a finer mesh, with the empty bands raised by HSE06's shift. Tauc's line is fitted where α is 30,000 to 200,000 per cm, and no gap is given where it ends well below the cells' lowest transitions. The index is at 633 nm, from ε∞ in a finite field, with that spectrum's dispersion.", "check_against_measurements": {"summary": "Against measurements on dense films and bulk glasses of oxides and oxynitrides, this method's mean error, and its root-mean-square error in a change, were: density 1% low and 5% (45 cases); Young's modulus 18% low and 21% (29 cases); index 1% high and 3% (34 cases); dielectric constant κ 3% low and 37% (76 cases); Tauc gap 13% low and 23% (31 cases, and 1 with no value). Over amorphous materials of all sorts, they were 1% high and 2% for 50 bond lengths, and 1% high and 13% for 53 coordination numbers. No formation energy or thermal conductivity was compared.", "properties": {"density": {"bar": "met", "least_change_taken_as_resolved": "12%"}, "Young's modulus": {"bar": "missed, with an error in a change of 21% (23% among films), against a bar of 11% and 64% for predicting no change", "least_change_taken_as_resolved": "26%"}, "refractive index": {"bar": "missed, with an error in a change of 4.1% among films, against a bar of 3.5% and 19% for predicting no change", "least_change_taken_as_resolved": "7%"}, "dielectric constant κ": {"bar": "missed, with an error in a change of 37% (45% among films), against a bar of 15% and 90% for predicting no change", "least_change_taken_as_resolved": "57%"}, "Tauc gap": {"bar": "missed, with an error in a change of 23%, against a bar of 9% and 39% for predicting no change", "least_change_taken_as_resolved": "26%"}, "mean bond length": {"bar": "missed, with an error in a change of 2.7% among films, against a bar of 2% and 22% for predicting no change", "least_change_taken_as_resolved": "4%"}, "mean coordination number": {"bar": "missed, with an error in a change of 13% (15% among films), against a bar of 10% and 69% for predicting no change", "least_change_taken_as_resolved": "17%"}}}, "atoms_in_the_cell": {"Hf": 25, "N": 8, "O": 51, "Sr": 13}, "density_g_per_cm3": 7.424, "youngs_modulus_gpa": 84.894, "mean_coordination": 5.842, "mean_bond_length_angstrom": 2.27, "formation_energy_ev_per_atom": -3.295, "static_dielectric_constant": 16.707, "refractive_index": 2.02, "tauc_gap_ev": 4.148, "bulk_modulus_gpa": 89.414, "shear_modulus_gpa": 31.635, "electronic_dielectric_constant": 3.93, "hse06_gap_between_levels_at_gamma_ev": 3.976, "failures": [], "structure_from_the_learned_potential": {"cubic_cell_side_angstrom": 11.38, "positions_angstrom": {"Hf": [[9.382, 7.874, 4.67], [2.296, 10.031, 0.104], [7.889, 9.541, 0.313], [7.38, 11.112, 7.686], [5.089, 0.062, 0.203], [10.545, 8.491, 10.691], [3.268, 10.327, 3.575], [4.285, 5.9, 8.899], [10.948, 6.492, 7.254], [10.329, 11.268, 9.32], [9.405, 2.637, 2.655], [10.837, 10.604, 2.668], [1.996, 4.122, 8.728], [9.229, 4.672, 5.264], [0.95, 4.119, 3.286], [0.742, 9.247, 5.651], [4.997, 8.852, 9.271], [7.704, 1.838, 10.959], [1.203, 7.976, 2.551], [7.096, 2.299, 5.196], [4.803, 10.733, 6.244], [7.305, 4.311, 7.661], [6.475, 5.152, 3.71], [1.939, 8.19, 8.547], [2.203, 0.195, 8.777]], "N": [[0.532, 10.172, 10.296], [6.439, 0.47, 5.964], [3.082, 0.489, 10.767], [4.311, 10.692, 1.841], [10.71, 8.544, 3.353], [3.132, 9.426, 9.689], [2.142, 8.694, 4.239], [6.009, 9.6, 7.63]], "O": [[9.04, 9.766, 9.848], [9.783, 9.899, 1.058], [5.972, 9.778, 10.769], [6.031, 5.309, 1.763], [10.726, 1.18, 2.203], [3.524, 4.788, 7.387], [10.672, 4.102, 1.927], [1.356, 7.403, 6.72], [6.917, 0.812, 9.249], [8.414, 1.214, 3.983], [11.249, 7.591, 9.008], [9.355, 11.296, 7.532], [1.581, 9.99, 7.358], [9.212, 5.351, 7.444], [8.393, 6.245, 3.843], [7.843, 8.96, 5.019], [5.112, 7.147, 10.391], [2.246, 6.336, 9.364], [0.456, 4.704, 7.585], [10.37, 8.396, 6.366], [8.097, 3.732, 3.823], [3.379, 0.336, 4.943], [4.858, 9.534, 4.562], [0.13, 7.423, 0.696], [6.012, 2.981, 6.998], [3.928, 0.267, 7.775], [2.7, 8.215, 1.153], [10.633, 3.333, 4.42], [9.674, 1.405, 10.399], [5.648, 2.033, 0.058], [7.738, 3.572, 9.575], [8.67, 2.958, 6.447], [8.751, 7.517, 11.187], [0.324, 1.02, 8.373], [7.181, 5.161, 5.779], [8.248, 3.002, 1.076], [2.187, 3.955, 4.76], [0.012, 10.873, 4.671], [7.155, 8.713, 1.89], [5.104, 6.458, 4.209], [7.323, 0.121, 0.738], [2.522, 2.278, 8.306], [3.766, 4.347, 10.109], [3.944, 7.65, 7.801], [0.768, 3.853, 10.283], [10.622, 6.091, 5.24], [1.401, 6.033, 2.903], [5.588, 3.258, 4.103], [6.264, 5.799, 8.418], [1.309, 10.325, 2.046], [2.102, 3.416, 1.834]], "Sr": [[6.947, 10.555, 3.499], [5.011, 7.737, 1.887], [1.833, 5.597, 0.274], [10.2, 3.372, 8.931], [6.188, 7.571, 6.108], [7.029, 5.681, 10.894], [0.821, 1.978, 0.382], [4.512, 3.24, 1.769], [2.901, 6.207, 5.308], [10.6, 1.32, 5.937], [9.633, 6.306, 1.746], [4.849, 2.268, 9.112], [3.683, 2.643, 5.941]]}}, "structure_relaxed_by_dft": {"cubic_cell_side_angstrom": 11.345, "positions_angstrom": {"Hf": [[9.345, 7.857, 4.674], [2.311, 10.021, 0.11], [7.862, 9.509, 0.301], [7.387, 11.048, 7.682], [5.095, 0.082, 0.209], [10.502, 8.473, 10.662], [3.242, 10.305, 3.561], [4.264, 5.884, 8.887], [10.901, 6.478, 7.243], [10.318, 11.242, 9.293], [9.374, 2.64, 2.641], [10.802, 10.596, 2.661], [1.987, 4.118, 8.685], [9.202, 4.663, 5.247], [0.932, 4.11, 3.267], [0.729, 9.203, 5.628], [4.986, 8.817, 9.247], [7.7, 1.836, 10.933], [1.201, 7.962, 2.538], [7.082, 2.272, 5.192], [4.805, 10.682, 6.217], [7.289, 4.287, 7.637], [6.443, 5.112, 3.709], [1.92, 8.173, 8.517], [2.218, 0.204, 8.733]], "N": [[0.529, 10.15, 10.279], [6.459, 0.433, 5.945], [3.094, 0.499, 10.722], [4.283, 10.671, 1.829], [10.677, 8.531, 3.359], [3.123, 9.409, 9.645], [2.145, 8.656, 4.239], [6.007, 9.55, 7.597]], "O": [[8.991, 9.756, 9.796], [9.765, 9.855, 1.046], [5.944, 9.735, 10.759], [6.004, 5.289, 1.761], [10.713, 1.199, 2.175], [3.517, 4.772, 7.36], [10.611, 4.15, 1.939], [1.342, 7.376, 6.697], [6.893, 0.786, 9.246], [8.418, 1.197, 3.957], [11.216, 7.566, 8.987], [9.354, 11.281, 7.495], [1.556, 9.965, 7.336], [9.172, 5.341, 7.418], [8.353, 6.219, 3.856], [7.808, 8.946, 5.029], [5.095, 7.111, 10.374], [2.226, 6.311, 9.335], [0.445, 4.679, 7.536], [10.319, 8.377, 6.374], [8.063, 3.711, 3.816], [3.371, 0.339, 4.936], [4.842, 9.502, 4.527], [0.113, 7.405, 0.703], [6.005, 2.947, 6.971], [3.94, 0.279, 7.738], [2.702, 8.191, 1.15], [10.595, 3.328, 4.4], [9.667, 1.408, 10.392], [5.646, 2.049, 0.073], [7.706, 3.531, 9.547], [8.651, 2.947, 6.433], [8.707, 7.499, 11.117], [0.326, 1.055, 8.361], [7.139, 5.127, 5.762], [8.222, 3.032, 1.067], [2.175, 3.916, 4.736], [0.054, 10.857, 4.642], [7.172, 8.654, 1.894], [5.068, 6.428, 4.194], [7.312, 0.122, 0.752], [2.526, 2.273, 8.27], [3.742, 4.327, 10.09], [3.927, 7.63, 7.784], [0.746, 3.849, 10.236], [10.59, 6.093, 5.223], [1.414, 6.018, 2.909], [5.566, 3.222, 4.09], [6.239, 5.767, 8.396], [1.306, 10.285, 2.037], [2.068, 3.415, 1.797]], "Sr": [[6.931, 10.525, 3.484], [5.002, 7.701, 1.889], [1.803, 5.572, 0.281], [10.173, 3.344, 8.886], [6.157, 7.522, 6.094], [7.007, 5.627, 10.866], [0.829, 1.957, 0.338], [4.473, 3.245, 1.759], [2.871, 6.18, 5.281], [10.6, 1.319, 5.917], [9.545, 6.333, 1.75], [4.843, 2.267, 9.093], [3.688, 2.633, 5.923]]}}, "run_times": ["melt and quench on the learned potential PET-MAD-S 1.6 (with VASP's single points, to correct its pressure), 6 runs (97 to 104 atoms): 5,399 to 8,267 s each on 4 vCPUs (AMD EPYC, Intel Xeon).", "r²SCAN+rVV10 relaxation in VASP, 6 runs (97 to 104 atoms): 332 to 894 s each on 16 vCPUs (AMD EPYC, Intel Xeon).", "r²SCAN response to a field in VASP, 4 runs (97 to 104 atoms): 1,707 to 2,622 s each on 16 vCPUs (AMD EPYC).", "r²SCAN+rVV10 force constants in VASP, 4 runs (97 to 104 atoms): 696 to 1,270 s each on 16 vCPUs (AMD EPYC, Intel Xeon).", "r²SCAN+rVV10 elastic constants in VASP, 6 runs (97 to 104 atoms): 1,125 to 2,381 s each on 16 vCPUs (AMD EPYC, Intel Xeon).", "HSE06 levels in VASP, 4 runs (97 to 104 atoms): 284 to 403 s each on 16 vCPUs (AMD EPYC, Intel Xeon).", "r²SCAN optical spectrum in VASP, 4 runs (97 to 104 atoms): 907 to 1,575 s each on 16 vCPUs (AMD EPYC)."]}